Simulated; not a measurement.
{"formula": "ScTeSe4", "space_group": "C2/m", "property": "orbital make-up of the electronic states", "method": {"name": "r²SCAN+rVV10, with Löwdin's projections of the states", "program": "our DFT code", "known_error": "In our tests on 61 crystals, our DFT code and VASP agreed within 0.05 eV on a centre and 1 point on a share nine times in ten, but another choice of orbitals often changes a share by 10 to 60% of itself, and typically moves a centre by 0.1 eV, or by 0.3 for an early metal's d and 0.7 for a metal's p."}, "notes": ["Our DFT code projects the states on free atoms' orbitals, made orthogonal by Löwdin's method, and our own script averages over energy, so counts and shares are approximate.", "A shell's centre is the mean energy of the middle 80% of its filled states, over all its element's atoms, and its marks are the means around their 10% and 90% points. Its count includes its share of the bonds, so a formally empty shell has one too.", "Energies are from the Fermi level, and states are counted down to −17 eV. A shell may have gaps between its marks, so its centre is a mean and needn't be a level. Weight in a distant band can pull a mark far out, and the centre too.", "Densities of states are of both spins, and are converged to about 5%, except beside narrow peaks and in dips. Those at the Fermi level are averaged over about 0.1 eV, so beside a steep edge they take in its tail.", "The rest of the states lies in shells that aren't named, such as most elements' outer s, or in no orbital, as between the atoms. Most metals' empty p shells aren't projected on, so their neighbours' counts and shares take in part of that weight.", "The d shell of Sc is wide enough to take in part of the neighbours' states, so its weight in the filled states and at the Fermi level can be too high.", "These states are calculated without spin–orbit coupling, which would split Se 4p and Te 5p."], "values": {"filled_shells": {"Sc 3d": {"electrons_per_atom": 1.6, "centre_eV": null, "lower_mark_eV": null, "upper_mark_eV": -0.7}, "Te 5s": {"electrons_per_atom": 1.9, "centre_eV": -11.92, "lower_mark_eV": -14.8, "upper_mark_eV": -5.0}, "Te 5p": {"electrons_per_atom": 3.2, "centre_eV": null, "lower_mark_eV": null, "upper_mark_eV": -2.8}, "Se 4p": {"electrons_per_atom": 4.5, "centre_eV": -2.14, "lower_mark_eV": -4.8, "upper_mark_eV": -0.6}}, "states_at_the_fermi_level_per_eV_per_atom": 0.45, "mean_states_per_eV_per_atom_in_ranges_from_the_fermi_level": {"−1.5 to 0 eV": 0.86, "−0.3 to 0 eV": 0.49, "0 to 0.3 eV": 0.47, "0 to 1.5 eV": 0.11}, "shares_at_the_fermi_level_percent": {"Se 4p": 78, "Te 5s": 10, "Sc 3d": 8, "Te 5p": 2, "the rest": 2}, "states_at_the_fermi_level_per_eV_per_atom_of_its_element": {"Sc 3d": 0.21, "Te 5s": 0.27, "Te 5p": 0.047, "Se 4p": 0.53}}, "structure": {"cell": {"a": 12.078, "b": 3.825, "c": 6.755, "beta": 96.62}, "sites": [["Sc", "2a", 0, 0, 0], ["Te", "2d", 0, 0.5, 0.5], ["Se", "4i", 0.135, 0, 0.3532], ["Se", "4i", 0.3728, 0, 0.1378]], "relaxed_in": "r²SCAN+rVV10", "starting_structure": "a calculated one from the Alexandria database"}, "ground_state": {"method": "r²SCAN+rVV10", "program": "our DFT code", "energy_above_hull_meV_per_atom": 109, "magnetic_order": "none"}, "notes_on_the_results": {"notes": ["Part of Sc 3d lies far down, among the s bands, which pull its lower mark down to −8.9 eV, and can pull its centre too, which comes out at −2.17 eV, so neither is given as a value.", "Part of Te 5p lies far down, among the s bands, which pull its lower mark down to −11.2 eV, and can pull its centre too, which comes out at −5.07 eV, so neither is given as a value.", "Within 1.5 eV of the Fermi level the density of states, per eV and atom and averaged over about 0.1 eV, is highest (1.27) at −1.35 eV. It stays above half of that from −2.33 to −0.48 eV, which reaches beyond those 1.5 eV. Unaveraged, it is under 0.002, as in a gap or a very light band, from about +0.58 to +1.53 eV."]}, "run_times": {"this_property": ["Our DFT code, r²SCAN+rVV10 single point with density of states (6 atoms, 600 k-points, 3,240-point k-mesh for the density of states): 38 s on 16 vCPUs (AMD EPYC)."]}}